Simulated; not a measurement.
{"formula": "Sc5Ni4Ru", "space_group": "P4/mmm", "property": "Bader charges", "method": {"name": "r²SCAN, with Bader's analysis of the density", "program": "our DFT code", "known_error": "In our tests on over 100 crystals, our DFT code's and VASP's mean charges of an element differed by 0.01 e in the median, and by about 0.3 e at most, in perchlorates, where our DFT code's match a calculation with all the electrons."}, "notes": ["Sites are numbered by element in the order of the structure's list, and are given only where an element's atoms differ by 0.05 e or more.", "A Bader charge is not an oxidation state: in a salt it's usually smaller, and in an alloy it also counts how the atoms share the space.", "Our own script averages the atoms' charges, and gives any maximum of the density on a bond between two like atoms of a non-metal or metalloid to those atoms.", "Electrons between the atoms, as in an electride, count as an atom's unless the density has a maximum there."], "values": {"mean_charges_e": {"Sc": 1.48, "Ni": -1.44, "Ru": -1.66}, "charges_of_unlike_sites_e": {"Ni1": -1.47, "Ni2": -1.4}, "mean_basin_volumes_Å3": {"Sc": 10.7, "Ni": 20.3, "Ru": 22.8}}, "structure": {"cell": {"a": 3.165, "c": 15.719}, "sites": [["Sc", "1a", 0, 0, 0], ["Sc", "2g", 0, 0, 0.1993], ["Sc", "2g", 0, 0, 0.4004], ["Ni", "2h", 0.5, 0.5, 0.1004], ["Ni", "2h", 0.5, 0.5, 0.2975], ["Ru", "1d", 0.5, 0.5, 0.5]], "relaxed_in": "r²SCAN", "starting_structure": "a calculated one from the Alexandria database"}, "ground_state": {"method": "r²SCAN", "program": "our DFT code", "energy_above_hull_meV_per_atom": 5, "magnetic_order": "none"}, "run_times": {"this_property": ["Our DFT code, r²SCAN single point with Bader charges (10 atoms, 576 k-points): 23 s on 4 vCPUs (AMD EPYC)."]}}